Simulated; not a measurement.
{"formula": "BaAg6Ga2", "space_group": "P4/mmm", "property": "Bader charges", "method": {"name": "r²SCAN, with Bader's analysis of the density", "program": "our DFT code", "known_error": "In our tests on over 100 crystals, our DFT code's and VASP's mean charges of an element differed by 0.01 e in the median, and by about 0.3 e at most, in perchlorates, where our DFT code's match a calculation with all the electrons."}, "notes": ["Sites are numbered by element in the order of the structure's list, and are given only where an element's atoms differ by 0.05 e or more.", "A Bader charge is not an oxidation state: in a salt it's usually smaller, and in an alloy it also counts how the atoms share the space.", "Our own script averages the atoms' charges, and gives any maximum of the density on a bond between two like atoms of a non-metal or metalloid to those atoms.", "Electrons between the atoms, as in an electride, count as an atom's unless the density has a maximum there."], "structure": {"cell": {"a": 4.774, "c": 8.213}, "sites": [["Ba", "1a", 0, 0, 0], ["Ag", "1b", 0, 0, 0.5], ["Ag", "1d", 0.5, 0.5, 0.5], ["Ag", "4i", 0, 0.5, 0.3114], ["Ga", "2h", 0.5, 0.5, 0.1587]], "relaxed_in": "r²SCAN", "starting_structure": "a calculated one from the Alexandria database"}, "values": {"mean_charges_e": {"Ba": 1.28, "Ag": -0.18, "Ga": -0.11}, "charges_of_unlike_sites_e": {"Ag1": -0.03, "Ag2": -0.05, "Ag3": -0.24}, "mean_basin_volumes_Å3": {"Ba": 26.6, "Ag": 19.9, "Ga": 20.5}}, "ground_state": {"method": "r²SCAN", "program": "our DFT code", "energy_above_hull_meV_per_atom": 36, "magnetic_order": "none"}, "run_times": {"this_property": ["Our DFT code, r²SCAN single point with Bader charges (9 atoms, 486 k-points): 29 s on 4 vCPUs (AMD EPYC)."]}}